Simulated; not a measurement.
{"formula": "FeNi3B2", "space_group": "Fmm2", "property": "Bader charges", "method": {"name": "r²SCAN, with Bader's analysis of the density", "program": "our DFT code", "known_error": "In our tests on over 100 crystals, our DFT code's and VASP's mean charges of an element differed by 0.01 e in the median, and by about 0.3 e at most, in perchlorates, where our DFT code's match a calculation with all the electrons."}, "notes": ["A Bader charge is not an oxidation state: in a salt it's usually smaller, and in an alloy it also counts how the atoms share the space.", "Our own script averages the atoms' charges, and gives any maximum of the density on a bond between two like atoms of a non-metal or metalloid to those atoms.", "Electrons between the atoms, as in an electride, count as an atom's unless the density has a maximum there.", "The remaining notes are on the crystal's structure and ground state.", "r²SCAN puts the magnetic metals Cr, Fe and Co too low in energy beside many of their compounds, so one that has been made can seem unstable, most of all where that element is among its competing phases.", "r²SCAN can give a metal moments that are too large, or that the real one lacks, and can choose the wrong order."], "caution": "The crystal's structure or ground state is in some doubt; see the notes after the results.", "structure": {"cell": {"a": 4.16, "b": 7.195, "c": 7.001}, "sites": [["Fe", "4a", 0, 0, 0], ["Ni", "4a", 0, 0, 0.3314], ["Ni", "8c", 0, 0.1666, 0.6638], ["B", "8b", 0.25, 0.25, 0.4129]], "relaxed_in": "r²SCAN", "starting_structure": "a calculated one from the Open Quantum Materials Database"}, "values": {"mean_charges_e": {"Fe": 0.57, "Ni": 0.04, "B": -0.34}, "mean_basin_volumes_Å3": {"Fe": 9.1, "Ni": 9.7, "B": 7.2}}, "ground_state": {"method": "r²SCAN", "program": "our DFT code", "energy_above_hull_meV_per_atom": 49, "magnetic_order": "ferromagnetic", "kind_of_order_is_decided_in_this_method": false}, "notes_on_the_results": {"notes": ["The remaining notes are on the crystal's structure and ground state.", "The magnetic order is undecided, since the lowest states are too close to rank with confidence."]}, "run_times": {"this_property": ["Our DFT code, r²SCAN single point with Bader charges (6 atoms, 12×12×12 k-mesh, spin-polarised): 80 s on 4 vCPUs (AMD EPYC)."]}}